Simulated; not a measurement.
{"formula": "MgCd2S3", "space_group": "Imm2", "property": "point defect", "of": {"defect": "interstitial H"}, "method": {"name": "HSE06 supercell at one k-point, with the atoms held where r²SCAN left them after a search in PBEsol, and corrected for its size", "program": "VASP 6.6.1, with our DFT code for the band gap and the permittivities, and pydefect 0.10.1 for the correction", "known_error": "Hydrogen's levels were 0.09 eV from measured ones on average in eight semiconductors."}, "notes": ["Charges from +1 to −1 were calculated, in a supercell of 48 atoms whose images lie 10.1 Å apart. There, at one mean-value k-point, away from Γ, VASP relaxed twelve defect structures with PBEsol, and then, with r²SCAN, the best at each charge that the defect held. A relaxation stops, often at its first step in the second functional, once it is predicted to gain under 4 meV more in the first or 8 meV in the second, and that gain is counted. One that runs out of steps may have up to 50 meV left. The size correction (after Kumagai and Oba) uses a static permittivity of 7.9 to 8.0 by axis.", "Only its likeliest places were calculated, so a lower one may have been missed. Only the nearest neighbours are listed, so longer bonds may be left out.", "The remaining notes are on the crystal's structure and ground state.", "The gap in r²SCAN is typically 20 to 30% too narrow, by our tests."], "caution": "Some of these results are doubtful; see the notes after them.", "values": {"host_band_gap_eV": 2.78, "stable_charges": [1, -1], "transition_levels": [{"charges": "+1/-1", "above_valence_band_eV": 2.29, "below_conduction_band_eV": 0.49}]}, "structure": {"cell": {"a": 4.107, "b": 12.308, "c": 5.796}, "sites": [["Mg", "2a", 0, 0, 0], ["Cd", "4d", 0, 0.3347, 0.0031], ["S", "2b", 0, 0.5, 0.2676], ["S", "4d", 0, 0.162, 0.2444]], "relaxed_in": "r²SCAN", "starting_structure": "a calculated one from the Alexandria database"}, "ground_state": {"method": "r²SCAN", "program": "our DFT code", "energy_above_hull_meV_per_atom": 12, "magnetic_order": "none"}, "notes_on_the_results": {"notes": ["VASP then ran HSE06 on three of the defect's structures and on the perfect cell, with the atoms held. Those are the states that were stable in r²SCAN or might become so, and the hybrid hasn't tested any other charge. The valence-band top is the perfect cell's highest level, moved by r²SCAN's step from its k-point to the true top, and the gap of 2.8 eV is HSE06's by our DFT code.", "As the Fermi level rises through the gap, the defect's charge goes from +1 to −1. (+1/−1) lies 2.29 eV above the valence-band top and 0.49 eV below the conduction-band bottom. It takes more than one electron at once (negative U), and there the charge 0 lies 0.44 eV higher by a hydrogen-like estimate.", "Counting from the valence-band top, the study from r²SCAN's energies, in the same gap, has (+1/−1) at 2.19 eV.", "At a charge of +1, it has 1 S at 1.33 Å. At a charge of −1, it has 2 Mg at 2.08 Å and 2 Cd at 2.27 to 2.35 Å.", "HSE06 often makes so wide a gap too narrow, by a few tenths of an eV or, in the widest, by over 2 eV, so levels may lie further from one edge or both than is given, and one just inside the true gap may be missed.", "Another form of this crystal is 5 meV per atom lower, so this one may be unstable to a distortion that this supercell can't hold."]}, "run_times": {"this_property": ["Our DFT code, r²SCAN single point (6 atoms, 64 k-points): 7 s on 4 vCPUs (AMD EPYC).", "Our DFT code, HSE06 single point (6 atoms, 72 k-points): 27 s on 16 vCPUs (AMD EPYC).", "Our DFT code, r²SCAN single point with band energies (6 atoms, 135 k-points, bands at 4 k-points): 7 s on 4 vCPUs (AMD EPYC).", "Our DFT code, r²SCAN DFPT Γ-point phonons, permittivity and Born charges with their ground state (6 atoms, 120 k-points, further k-points of its own for the field's response): 30 s on 16 vCPUs (AMD EPYC).", "pydefect, finite-size charge corrections, 14 runs: 2 to 3 s each on 4 vCPUs (AMD EPYC), summing to 33 s.", "Its runs, timed or not, include those on the perfect crystal, and the semilocal search for the defect's structures."]}}